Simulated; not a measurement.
{"formula": "Ba2CuUS5", "space_group": "Cmc2_1", "property": "refractive index and optical absorption", "method": {"name": "r²SCAN+rVV10 by independent particles, moved to HSE06's gap, without excitons, local fields, phonons or spin–orbit coupling", "program": "dft", "known_error": "In our test on PbTe, whose gap spin–orbit coupling nearly closes, this method falsely made it a solar cell of 28% efficiency."}, "notes": ["Spin–orbit coupling, which is left out, splits a partly filled f shell, and may change the gap and this spectrum markedly.", "The onsets share the error of HSE06's gap. We have no test on such magnets, and in our tests on four magnetic dioxides of actinides HSE06 missed the measured gap by 0.3 eV on average.", "The remaining notes are on the crystal's structure and ground state.", "A partly filled 5f shell has several states in r²SCAN, and a calculation can end in one that is up to 0.1 eV per atom above the lowest, with another gap and another ranking of the magnetic orders.", "The ground state's moments on uranium are the spins alone, without the orbital moments that spin–orbit coupling brings. The real moments on uranium, and their order, may be quite different, or they may vanish.", "r²SCAN puts the filled 5f levels of uranium too high and the empty ones too low, so the real gap may be much wider than r²SCAN's.", "The ground state's band edges weren't searched for again with spin–orbit coupling, so its gap with that may be too wide. The ground state's two gaps alone don't show whether spin–orbit coupling has inverted the bands.", "r²SCAN+rVV10 can choose the wrong magnetic order, or give one to a crystal that really has none."], "caution": "Some of these results are doubtful; see the notes after them.", "values": {"refractive_index_at_long_wavelengths": 2.56, "electronic_permittivity": 6.57, "refractive_index_at_589_nm": 2.71, "refractive_index_at_589_nm_by_polarisation": {"along a": 2.83, "along b": 2.81, "along c": 2.5}, "birefringence_at_long_wavelengths": 0.275, "birefringence_at_589_nm": 0.335, "abbe_number": null, "onset_of_direct_absorption_at_1_per_μm_eV": 1.18, "onset_above_band_gap_eV": 0.09, "onset_of_direct_absorption_at_10_per_μm_eV": 2.45, "direct_absorption_at_589_nm_per_μm": 6.9, "efficiency_of_an_ideal_solar_cell_0.5_μm_thick_by_direct_absorption_percent": 28.9}, "structure": {"cell": {"a": 4.103, "b": 17.442, "c": 12.753}, "sites": [["Ba", "4a", 0, 0.1133, 0], ["Ba", "4a", 0, 0.1171, 0.361], ["Cu", "4a", 0, 0.4355, 0.2676], ["U", "4a", 0, 0.1935, 0.6735], ["S", "4a", 0, 0.0481, 0.6772], ["S", "4a", 0, 0.3004, 0.0358], ["S", "4a", 0, 0.3057, 0.3126], ["S", "4a", 0, 0.3409, 0.6794], ["S", "4a", 0, 0.4999, 0.4218]], "relaxed_in": "r²SCAN+rVV10", "starting_structure": "a calculated one from the Alexandria database"}, "ground_state": {"method": "r²SCAN+rVV10", "program": "dft", "energy_above_hull_meV_per_atom": 7, "magnetic_order": "antiferromagnetic"}, "notes_on_the_results": {"notes": ["Spin–orbit coupling takes much of r²SCAN+rVV10's gap, so this spectrum, which lacks it, may be far from the real one.", "Every transition is moved up by 0.88 eV, which makes the least direct gap 1.16 eV, as in HSE06. The band gap in HSE06 is 1.09 eV, and without phonons nothing is absorbed between the two.", "The transition across r²SCAN+rVV10's least direct gap is forbidden or nearly so: its Kane energy 2|p|²/m is under 0.01 eV. No transition at that point up to 3.0 eV higher has a mean Kane energy of 1 eV.", "The polarisations' onsets lie close together: their spread, from where one reaches 1 per μm to where all do, is 0.07 eV.", "Up to 8 eV, the mean ε₂, smoothed by 0.1 eV, has peaks of 3.3 at 2.6 eV, 3.2 at 3.4 eV, 5.4 at 4.8 eV and 6.2 at 6.2 eV.", "Light of 589 nm lies above the direct gap, so the index there is the real part of a complex one, which we haven't tested and which can change fast with the wavelength. The mean index rises by 0.0551 from 656 to 486 nm, for an Abbe number of 31.1, which doesn't count, since the crystal absorbs at or near those wavelengths.", "Sunlight (AM1.5G) offers 44.4 mA/cm² above the band gap of 1.09 eV, of which a film 500 nm thick on a mirror, with no reflection at its front, absorbs 39.6 by direct transitions. With only the radiative loss of a perfect absorber with that gap, a film's efficiency would be 28.9%. That is as uncertain as the absorption near the edge.", "The shift exceeds the gap that it corrects, so the strength of the absorption near the edge is uncertain. Where that absorption is strong, the index is uncertain too, even at long wavelengths. In a magnet one shift for all transitions is crude, and those within an ion's own shell, which colour many such crystals, are missing. With uranium, spin–orbit coupling could lower the edge by anything from almost nothing to about 1.2 eV, and no value from this spectrum is corrected for that. If p, d or f levels of uranium form a band edge, spin–orbit coupling mixes them, which can brighten a weak or forbidden transition, though not one that parity forbids. r²SCAN+rVV10 misplaces the f levels of uranium, so the transitions from or to them are unreliable.", "The order of its spins splits polarisations that the given structure makes alike, so the spread of the onsets is unsure, and the birefringence may owe something to that order."]}, "run_times": {"this_property": ["HSE06 single point with band energies, 2 runs (36 atoms, 8 k-points, bands at 4 k-points, spin-polarised): 31 to 40 min each on 32 vCPUs (Intel Xeon).", "PBEsol+U single point, 2 runs (36 atoms, 4 k-points, spin-polarised): 63 s to 6.6 min each on 4 vCPUs (Intel Xeon).", "PBEsol+U search for the lowest filling of the orbitals (36 atoms, 4 k-points, spin-polarised, light settings): 2.6 min on 4 vCPUs (Intel Xeon).", "r²SCAN+rVV10 single point with independent-particle optics (36 atoms, 96 k-points, 253 empty bands, k·p interpolation between the k-points, spin-polarised): 2.8 h on 32 vCPUs (Intel Xeon).", "r²SCAN+rVV10 single point with independent-particle optics (36 atoms, 96 k-points, 1 k-point for the optics, 133 empty bands, spin-polarised): 29 min on 16 vCPUs (Intel Xeon).", "Together these used 136 vCPU-hours."]}}